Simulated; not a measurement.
{"formula": "Ta4Mo3", "space_group": "I4/mmm", "property": "plasma frequency and Fermi velocity", "method": {"name": "r²SCAN", "program": "The DFT code and BoltzTraP2 26.3.1", "known_error": "In our tests on 28 metals, its plasma frequencies missed the measured ones by 13% in the median and were mostly too high, most of all in the magnets Fe and FeSn, at 1.7 and 2.6 times the measured."}, "notes": ["BoltzTraP2 interpolated the bands from 456 irreducible k-points. The sums over the Fermi surface are at 300 K, without spin–orbit coupling. The plasma frequency is Drude's, unscreened. All electrons are taken to have one mean free path λ, which isn't calculated. Correlations that make electrons heavier are left out."], "structure": {"cell": {"a": 3.227, "c": 22.613}, "sites": [["Ta", "4e", 0, 0, 0.289], ["Ta", "4e", 0, 0, 0.4293], ["Mo", "2a", 0, 0, 0], ["Mo", "4e", 0, 0, 0.1424]], "relaxed_in": "r²SCAN", "starting_structure": "a calculated one from the Alexandria database"}, "values": {"plasma_frequency_eV": 6.93, "rms_fermi_velocity_1e5_m_per_s": 5.95, "resistivity_times_mean_free_path_1e-16_ohm_m2": 6.98, "lowest_plasma_frequency_eV": 5.98, "highest_plasma_frequency_eV": 7.36, "resistivity_times_mean_free_path_along_best_axis_1e-16_ohm_m2": 6.11, "resistivity_times_mean_free_path_along_worst_axis_1e-16_ohm_m2": 9.8}, "ground_state": {"method": "r²SCAN", "program": "dft", "energy_above_hull_meV_per_atom": 3, "magnetic_order": "none"}, "notes_on_the_results": {"notes": ["The plasma frequency is 7.36 eV in the ab plane and 5.98 along c, with a root mean square of 6.93.", "The resistivity times λ is 6.11 × 10⁻¹⁶ Ω m² in the ab plane and 9.80 along c, with a harmonic mean of 6.98."]}, "run_times": {"this_property": ["r²SCAN single point with band energies, 2 runs (7 atoms, 400 k-points): 14 s (bands at 72 k-points) and 14 s (bands at 157 k-points) on 4 vCPUs (AMD EPYC).", "r²SCAN single point with band energies, 3 runs (7 atoms, 400 k-points): from 5 s to 12 s (both of those: bands at 320 k-points) on 16 vCPUs (AMD EPYC), summing to 28 s.", "BoltzTraP2, band interpolation and Boltzmann transport, 3 runs (7 atoms): from 7 s (10 bands, 72 irreducible k-points) to 12 s (11 bands, 456 irreducible k-points) on 4 vCPUs, summing to 29 s.", "Together these used 11 vCPU-minutes."]}}